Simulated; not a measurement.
{"formula": "Ag2NiV2Te6", "space_group": "P-1", "property": "magnetic ground state among collinear orders", "method": {"name": "r²SCAN+rVV10", "program": "dft", "known_error": "On metals of V to Ni other than oxides and halides in our tests, it told rightly whether a magnet has a net moment or is an antiferromagnet in 82 of 96, made strong magnets' net moments 14% too large on average, and gave moments to 13 of 22 that have no magnetic order. Its competing phases and elements may have used any of our builds. Put on one zero, their energies agreed within 0.13 meV per atom in nine of ten, but about one magnetic run in fifty ended in another state."}, "notes": ["The moments are spins alone, and a site's is that within a sphere whose radius is about 0.4 of its atom's shortest bond.", "A label such as Te2 counts that element's sites, in the structure's order.", "The values with spin–orbit coupling rest on a further run, with no atom moved and the spins started along c. All the others leave it out.", "Plain r²SCAN's moments in the antiferromagnetic metals that we tested were about right where the measured ones are large, but 1 to 2 μB too high where those are about 2 μB or less. Plain r²SCAN also gives moments, small or large, to many metals that have no magnetic order."], "caution": "Some of these results are doubtful; see the notes after them.", "structure": {"cell": {"a": 6.497, "b": 6.551, "c": 7.682, "alpha": 88.9, "beta": 88.39, "gamma": 62.74}, "sites": [["Ag", "2i", 0.2245, 0.0405, 0.4786], ["Ni", "1a", 0, 0, 0], ["V", "2i", 0.3439, 0.3572, 0.9974], ["Te", "2i", 0.0053, 0.3134, 0.1979], ["Te", "2i", 0.2981, 0.6928, 0.2148], ["Te", "2i", 0.334, 0.0037, 0.8139]], "relaxed_in": "r²SCAN+rVV10", "starting_structure": "a calculated one from the Alexandria database"}, "values": {"magnetic_order": "antiferromagnetic", "kind_of_order_is_decided_in_this_method": false, "net_moment_μB_per_formula_unit": 0.0, "site_moments_μB": {"V": [2.09, -2.09], "Te2": [0.1, -0.1], "Te3": [0.05, -0.05]}, "with_spin_orbit": {"sizes_of_spin_moments_μB": {"V": 2.09}}, "without_it_on_the_same_k_points": {"sizes_of_spin_moments_μB": {"V": 2.08}}, "list_of_orders": [{"order": "the ground state's order (spins opposed in none of the V–V pairs at 3.33 Å, half at 4.07 Å and all at 7.68 Å)", "energy_meV_per_magnetic_atom": -14.4}, {"order": "spins opposed in none of the V–V pairs at 3.33 Å, half at 4.07 Å and none at 7.68 Å", "energy_meV_per_magnetic_atom": -12.2}, {"order": "parallel spins", "energy_meV_per_magnetic_atom": 0}, {"order": "spins opposed in none of the V–V pairs at 3.33 Å, none at 4.07 Å and all at 7.68 Å", "energy_meV_per_magnetic_atom": 3.3}, {"order": "spins opposed in all of the V–V pairs at 3.33 Å, none at 4.07 Å and none at 7.68 Å", "energy_meV_per_magnetic_atom": 81}]}, "ground_state": {"method": "r²SCAN+rVV10", "program": "dft", "energy_above_hull_meV_per_atom": 125}, "notes_on_the_results": {"notes": ["By their coarse meshes of k-points, the list's energies can be several meV off.", "The crystal's relaxation began in space group C2/m with 11 atoms in the primitive cell, and didn't keep that symmetry.", "The magnetic order is undecided, since the lowest states are too close to rank with confidence. One of them has a net moment of 4.3 μB per formula unit, and the values are for another. Spins are parallel out to 3.33 Å, and opposed in all of the V–V pairs at 3.98 Å and in none at 4.16 Å. The spins form (101) layers 1.5 to 3.2 Å apart, two up and two down.", "This is the lowest state found from 27 collinear starts. The list's distances and energies, per V, are from rougher runs with fewer k-points, on one structure from earlier in the search, far from the final one. With the two compared states relaxed and with the full k-points, this state lies 2.5 meV per V below parallel spins. The list leaves out further states, from +33 up.", "By our own fit to the orders' energies, the couplings compete. So a non-collinear order, which this search leaves out, may be lower on the undistorted crystal, although this order's distortion can make up for that.", "Spin–orbit coupling takes the ground state's density of states at the Fermi level from 0.21 to 0.25 per eV per atom."]}}